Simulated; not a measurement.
{"formula": "BaSn3", "space_group": "P6_3/mmc", "property": "surface energy and work function", "of": {"face": "(1 0 -1 0)", "termination": "Ba, with Sn at 0.36 Å beneath it as cut"}, "method": {"name": "r²SCAN on a slab", "program": "dft", "known_error": "In our r²SCAN tests, work functions were 0.2 eV too low on average and up to 0.7 (37 faces of 16 crystals), and five elements' mean surface energies within 21% of measurement; compounds' are untested."}, "notes": ["The surface stress is rough: in our test on one face of a metal, it went from 0.8 to 1.9 N/m with the mesh and the thickness.", "The cut breaks 19.9 Ba–Sn (3.69 to 3.73 Å) bonds per nm², for the two new faces together.", "The slab is bare and stoichiometric. A learned potential (PET-OMat) chose its cut and starting positions, from which r²SCAN relaxed it. A reconstruction may have been missed, and no other thickness was tried.", "The values leave out spin–orbit coupling.", "The remaining notes are on the crystal's structure and ground state.", "r²SCAN puts grey tin, the reference for Sn, about 0.1 eV per atom too far below white tin, the metal (against the real difference in Mehl et al., arXiv:2010.07168). So a metal's formation energy can be about 0.1 eV too high for each Sn atom, as our fit to measured intermetallics also finds, with a wide scatter. That changes its energy above the hull only where elemental Sn is a competing phase."], "caution": "The crystal's structure or ground state is in some doubt; see the notes after the results.", "structure": {"cell": {"a": 7.424, "c": 5.415}, "sites": [["Ba", "2c", "1/3", "2/3", 0.25], ["Sn", "6h", 0.8617, 0.7234, 0.25]], "relaxed_in": "r²SCAN", "starting_structure": "a measured one from the Crystallography Open Database", "slab": {"atoms": 16, "thickness_A": 12.9, "surface_cell": {"a": 5.42, "b": 7.42, "gamma": 90.0}}}, "values": {"surface_energy_J_per_m2": 0.41, "work_function_eV": 2.58, "tensile_surface_stress_averaged_over_directions_N_per_m": 0.2, "outer_atoms_move_out_from_slab_middle_A": {"Ba": -0.31}}, "ground_state": {"method": "r²SCAN", "program": "dft", "energy_above_hull_meV_per_atom": 28, "magnetic_order": "none"}, "notes_on_the_results": {"notes": ["The remaining notes are on the crystal's structure and ground state.", "Learned potentials relaxed some other structures of this formula and put them higher, and DFT didn't calculate them, so one may still be lower."]}, "run_times": {"this_property": ["The learned potential PET-OMat, first guess at the structure, which DFT may not use (8 atoms): 8 s on 4 vCPUs (AMD EPYC).", "The learned potential PET-OMat, screening and relaxations of candidate slabs, 3 runs (at most 112 atoms): from 27 s (1 face) to 98 s (12 faces) on 16 vCPUs, summing to 2.7 min.", "r²SCAN relaxation in a fixed cell (16 atoms, 35 k-points, cell with vacuum, 4 steps): 40 s on 4 vCPUs (Intel Xeon 6975P-C).", "r²SCAN relaxation in a fixed cell, 2 runs (24 atoms, 25 k-points, cell with vacuum, 5 steps): 19 to 37 s each on 16 vCPUs (AMD EPYC).", "r²SCAN single point, 4 runs: from 11 s (8 atoms, 768 k-points) to 1.7 min (16 atoms, 80 k-points, cell with vacuum) on 4 vCPUs (Intel Xeon), summing to 3.1 min.", "r²SCAN single point, 2 runs (24 atoms, 64 k-points, cell with vacuum): 16 to 42 s each on 16 vCPUs (AMD EPYC).", "Together these used 90 vCPU-minutes.", "These runs were for 3 cuts of its faces together."]}}